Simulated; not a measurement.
{"formula": "Li4P2S6", "space_group": "P-3m1", "property": "orbital make-up of the electronic states", "method": {"name": "r²SCAN, with Löwdin's projections of the states", "program": "our DFT code", "known_error": "In our tests on 61 crystals, our DFT code and VASP agreed within 0.05 eV on a centre and 1 point on a share nine times in ten, but another choice of orbitals often changes a share by 10 to 60% of itself, and typically moves a centre by 0.1 eV, or by 0.3 for an early metal's d and 0.7 for a metal's p."}, "notes": ["Our DFT code projects the states on free atoms' orbitals, made orthogonal by Löwdin's method, and our own script averages over energy, so counts and shares are approximate.", "A shell's centre is the mean energy of the middle 80% of its filled states, over all its element's atoms, and its marks are the means around their 10% and 90% points. Its count includes its share of the bonds, so a formally empty shell has one too.", "Energies are from the valence-band top, and states are counted down to −17 eV. A shell may have gaps between its marks, so its centre is a mean and needn't be a level. Weight in a distant band can pull a mark far out, and the centre too.", "The shares of the highest filled and the lowest empty state are means over any states that are degenerate with them. Those within 0.3 eV can differ, since a flatter band nearby can outweigh that state.", "The remaining notes are on the crystal's structure and ground state.", "The gap in r²SCAN is typically 20 to 30% too narrow, by our tests."], "caution": "Some of these results are doubtful; see the notes after them.", "structure": {"cell": {"a": 10.541, "c": 6.608}, "sites": [["Li", "6g", 0.3331, 0, 0], ["Li", "6h", 0.3335, 0, 0.5], ["P", "2c", 0, 0, 0.3302], ["P", "2d", "1/3", "2/3", 0.1654], ["P", "2d", "1/3", "2/3", 0.8239], ["S", "6i", 0.1082, 0.8918, 0.7412], ["S", "6i", 0.2253, 0.7747, 0.2392], ["S", "6i", 0.4416, 0.5584, 0.7534]], "relaxed_in": "r²SCAN", "starting_structure": "a calculated one from the Materials Cloud three-dimensional crystals database, as copied in the data set Massive Atomic Diversity"}, "values": {"filled_shells": {"P 3p": {"electrons_per_atom": 2.9, "centre_eV": null, "lower_mark_eV": null, "upper_mark_eV": -2.8}, "S 3p": {"electrons_per_atom": 4.8, "centre_eV": -2.29, "lower_mark_eV": -5.6, "upper_mark_eV": -0.6}}, "shares_within_0.3_eV_of_the_valence_band_top_percent": {"S 3p": 98, "the rest": 1}, "shares_within_0.3_eV_of_the_conduction_band_bottom_percent": {"S 3p": 39, "P 3p": 18, "the rest": 43}, "shares_of_the_highest_filled_state_percent": {"S 3p": 100}, "shares_of_the_lowest_empty_state_percent": {"S 3p": 35, "P 3p": 19, "the rest": 45}}, "ground_state": {"method": "r²SCAN", "program": "our DFT code", "energy_above_hull_meV_per_atom": 0, "magnetic_order": "none"}, "notes_on_the_results": {"notes": ["Part of P 3p lies far down, among the s bands, which pull its lower mark down to −12.9 eV, and can pull its centre too, which comes out at −7.05 eV, so neither is given as a value.", "The rest of the states lies in shells that aren't named, such as most elements' outer s, or in no orbital, as between the atoms. At the conduction-band bottom it is so large that the named shells are a poor description. Most metals' empty p shells aren't projected on, so their neighbours' counts and shares take in part of that weight.", "The remaining notes are on the crystal's structure and ground state.", "Learned potentials relaxed some other structures of this formula and put them higher, and DFT didn't calculate them, so one may still be lower."]}, "run_times": {"this_property": ["Our DFT code, r²SCAN single point with density of states (36 atoms, 36 k-points, 324-point k-mesh for the density of states): 33 s on 16 vCPUs (AMD EPYC)."]}}